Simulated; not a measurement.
{"material": "amorphous Hf₅₁La₃₇Ti₁₂ oxide", "nominal_atomic_percent": {"Hf": 18.12, "La": 13.14, "O": 64.48, "Ti": 4.26}, "how_its_cells_were_made": "The learned potential PET-MAD-S 1.6 cooled 6 melts of about 101 atoms (starting temperature 4300 to 4500 K) at 96 to 290 K/ps, with its pressure corrected to DFT's, to 45% of their starting temperature, and then to 300 K in a few ps. VASP, in r²SCAN+rVV10 without spin, then relaxed each glass's atoms and volume at 0 K. Springs kept the hot anions from pairing. So fast a quench leaves more disorder than a real glass has, and the composition may really crystallise or unmix.", "cells": 6, "density": {"method": "The volume that VASP's r²SCAN+rVV10 gave after the learned potential's quench.", "known_error": "It was 4% from the measured density (root mean square) in 45 oxide glasses and dense films.", "g_per_cm3": 7.5}, "thermal_conductivity": {"method": "Calculated by the harmonic theory of Allen and Feldman, in r²SCAN+rVV10 without spin, by our plane-wave PAW DFT code. That relaxed each cell's atoms again at its volume, to 0.003 eV/Å, and found its force constants by perturbation theory, at 500 eV and Γ. They were interpolated to 4×4×4 wavevectors, with the long-ranged forces of the Born charges. A mode's diffusivity sums its couplings to the others by the heat flux, and we gave that sum's delta function a Gaussian's standard deviation of 0.95 to 1 meV, which is four spacings of the lower half of the modes. The modes have Bose–Einstein statistics, and the structure is frozen at every temperature. Anharmonicity, the long free paths of sound waves, any electrons' heat and a film's interfaces are left out.", "known_error": "It usually reads low, and it failed its check on films. For about 55 bulk oxide glasses at room temperature, it gave a median 0.8 of the measured value, and 0.65 to 1.1 for eight in ten. About a quarter of those were measured as diffusivities, which we multiplied by our own heat capacities. For 19 oxide and nitride films the median was 0.8 too, but that range was 0.5 to 1.6, and it predicted the changes between one laboratory's films no better than assuming none. In–Zn and In–Ga–Zn oxides read 0.45 to 0.75, and no oxide of Hf or Zr could be checked. Other temperatures are nearly unchecked, and the cold values can be much lower still, as Si₃N₄'s was at 100 K.", "numerical_tests": "In tests on three to fourteen oxide cells each, other k-points, a higher cutoff or HSE06 moved the value at 300 K by under 2%. Twice the atoms moved Al₂O₃'s by 2%, and SiO₂'s by −1 ± 8%. VASP's force constants, with our own sum, agreed within 3% in two cells.", "cautions": ["Some of these results are doubtful; see the notes after them."], "at_300_k_w_per_m_k": 0.768, "its_standard_error_over_the_cells": 0.01, "by_cell_at_300_k_w_per_m_k": {"1": 0.787, "2": 0.782, "3": 0.729, "4": 0.757, "5": 0.79, "6": 0.764}, "thermal_diffusivity_at_300_k_mm2_per_s": 0.329, "by_temperature_w_per_m_k": {"100 K": 0.401, "150 K": 0.542, "200 K": 0.645, "250 K": 0.717, "300 K": 0.768, "400 K": 0.831, "500 K": 0.865, "600 K": 0.885}, "notes_on_the_results": {"cautions": ["In cell 5, some interpolated modes away from Γ are imaginary, and are left out."]}}, "minimum_thermal_conductivity": {"method": "Cahill and Pohl's formula, for comparison, with the speeds of sound from Voigt's averages of VASP's r²SCAN+rVV10 elastic constants. For those a learned potential proposed how the ions follow a strain.", "known_error": "For about 75 oxides and nitrides, the value at 300 K was a median 1.0 times the measured one, and 0.7 to 1.6 for eight in ten. Such cells' Young's moduli average about a fifth under the measured ones, so the speeds are probably a tenth low.", "longitudinal_and_transverse_speeds_km_per_s": [4.7, 2.38], "at_300_k_w_per_m_k": 0.83, "at_high_temperature_w_per_m_k": 0.91}, "thermodynamics": {"method": "Our harmonic sums over the same r²SCAN+rVV10 modes of our DFT code, at constant volume.", "known_error": "They weren't checked against measurements. They leave out anharmonicity, expansion, the glass transition and the configurational entropy.", "heat_capacity_j_per_g_k": {"100 K": 0.142, "150 K": 0.205, "200 K": 0.253, "250 K": 0.287, "300 K": 0.312, "400 K": 0.342, "500 K": 0.36, "600 K": 0.37}, "vibrational_entropy_at_300_k_j_per_k_and_mole_of_atoms": 22.3, "zero_point_energy_mev_per_atom": 62.0}, "vibrations": {"method": "Our sums over the same harmonic r²SCAN+rVV10 modes and Allen–Feldman diffusivities of our DFT code, with the cells pooled. A participation ratio is 1 where all atoms share a mode's energy equally.", "known_error": "They weren't checked against measurements. In four cells of various glasses, VASP's wavenumbers agreed within about 5 cm⁻¹ (root mean square). So small a cell describes the lowest band poorly, and overstates a localised mode's participation ratio.", "columns": ["per cent of the modes", "their mean diffusivity in mm²/s", "per cent of the conductivity at 300 K", "their mean participation ratio at Γ", "per cent of the infrared intensity at Γ, by the Born charges of every cell"], "by_wavenumber_per_cm": {"0 to 50": [2.4, 0.725, 6.8, 0.19, 0.2], "50 to 100": [10.0, 0.446, 17.1, 0.24, 1.3], "100 to 150": [11.2, 0.377, 15.8, 0.28, 2.9], "150 to 200": [9.7, 0.309, 10.9, 0.36, 5.4], "200 to 250": [8.3, 0.241, 7.0, 0.37, 7.9], "250 to 300": [7.8, 0.271, 7.1, 0.36, 13.1], "300 to 350": [7.6, 0.293, 7.0, 0.34, 13.7], "350 to 400": [7.1, 0.305, 6.5, 0.32, 13.9], "400 to 450": [6.6, 0.306, 5.6, 0.32, 9.9], "450 to 500": [6.3, 0.291, 4.6, 0.3, 7.7], "500 to 550": [6.0, 0.289, 4.0, 0.27, 7.0], "550 to 600": [5.0, 0.285, 3.0, 0.26, 6.0], "600 to 650": [3.4, 0.299, 2.0, 0.25, 4.2], "650 to 700": [2.6, 0.263, 1.2, 0.22, 2.4], "700 to 750": [3.0, 0.186, 0.9, 0.17, 2.1], "750 to 800": [2.2, 0.124, 0.4, 0.11, 1.6], "800 to 850": [0.7, 0.087, 0.1, 0.05, 0.6], "850 to 900": [0.1, 0.041, 0.0, 0.03, 0.1]}}, "dielectric_response": {"method": "Perturbation theory in r²SCAN+rVV10 by our DFT code, on a shifted 2×2×2 mesh, with the ions' part from the harmonic modes at Γ. One soft mode can dominate that part in a cell, so these are medians over every cell.", "known_error": "These weren't themselves checked against measurements. In 356 oxide cells both constants were a median 2% above those of a method in VASP, whose static constant erred by about 25% against measured oxides. That one was 1.6 to 1.8 times too high for five of nine films with much La or Zr, and only 0.4 to 0.6 of the four highest measured constants, those of Nb₂O₅, SrTa₂O₆, LaLuO₃ and a bismuth borate.", "electronic_dielectric_constant": 4.31, "static_dielectric_constant": 22.8, "mean_born_charges_e": {"Hf": 4.9, "La": 4.26, "O": -2.54, "Ti": 4.38}}, "notes_on_the_results": {"remarks": ["1 of the 6 melts showed Bragg peaks at first, and ended amorphous only when cooled again, faster."]}, "run_times": ["r²SCAN+rVV10 relaxation, perturbation theory with a field and Allen–Feldman sums in our DFT code, 6 runs (99 to 104 atoms): 737 to 1,175 s each on 16 vCPUs (AMD EPYC)."]}